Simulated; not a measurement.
{"material": "amorphous As₅₄Se₃₄Te₁₂", "family": "chalcogenide glasses", "design": {"Ge": 0, "As": 54, "Sb": 0, "Si": 0, "Ga": 0, "chalcogens": {"Se": 74, "Te": 26}}, "nominal_atomic_percent": {"As": 54, "Se": 34.04, "Te": 11.96}, "method": "A learned potential (a NEP fitted to r²SCAN-D3) cooled 16 melts of about 400 atoms from 1400 K at 0.5 K/ps in LAMMPS. The melts were cooled under 0.1 GPa, which was then released. The densities and neighbours are the potential's, at 300 K, over the 16 that stayed amorphous. The mean coordination counts an atom's neighbours, which lie within 1.18 times the sum of the covalent radii. The neighbours are counted in the same way. The rest are means over small cells, which the potential quenched faster. r²SCAN-D3 in the DFT code relaxed the atoms without spin, in a cell whose volume the potential had set, and HSE06 was run on the result. A gap lies between a cell's highest filled and lowest empty levels at Γ. The gap without tail states leaves about four orbitals per hundred atoms out of each band. The formation energy is from the elements' crystals, with no correction. The quench is many orders of magnitude faster than any real melt's, and the glass has no hydrogen or pores, so a deposited film may be denser or lighter. This composition may crystallise or unmix when it is really melted. In tests r²SCAN-D3 lowered the potential's resting cells by 20 to 75 meV/atom, so the potential's structures are approximate.", "check_against_measurements": {"summary": "This method's density was compared with 44 bulk chalcogenide glasses. It was 5% low on average and 12% low at worst, and a change between any two was off by 4.4% (root mean square). Between like glasses of one series it did no better than keeping the volume of an atom constant. The error follows the composition, for a reason that is unchecked. Ge–As–Se glasses with at most 25% Ge and at least 60% Se were 6 to 10% too light and GeS₂ 12%, while selenides with 33 to 40% Ge were within 2%, glasses with Ga within about 3%, and tellurides 0 to 5% too light. The number density is the same quantity over the known mean mass, so it has the same errors. No deposited film was compared, and nor was any gap, formation energy or coordination number.", "properties": {"density": {"bar": "met", "least_change_taken_as_resolved": "13%"}, "number density": {"bar": "met", "least_change_taken_as_resolved": "13%"}}}, "density_g_per_cm3": {"mean": 4.545, "standard_error": 0.009}, "atoms_per_nm3": {"mean": 33.136, "standard_error": 0.068}, "mean_coordination": {"mean": 2.558, "standard_error": 0.002}, "formation_energy_ev_per_atom": {"mean": 0.037, "standard_error": 0.005}, "r2scan_gap_ev": {"mean": 0.757, "standard_error": 0.127}, "r2scan_gap_without_tail_states_ev": {"mean": 1.44, "standard_error": 0.046}, "hse06_gap_ev": {"mean": 1.105, "standard_error": 0.155}, "hse06_gap_without_tail_states_ev": {"mean": 1.861, "standard_error": 0.052}, "each_glass_density_g_per_cm3": [4.548, 4.592, 4.555, 4.552, 4.506, 4.557, 4.571, 4.512, 4.547, 4.544, 4.439, 4.534, 4.544, 4.597, 4.549, 4.572], "neighbours": {"As": {"As": {"number": 1.388, "distance_angstrom": 2.516}, "Se": {"number": 1.242, "distance_angstrom": 2.429}, "Te": {"number": 0.385, "distance_angstrom": 2.669}}, "Se": {"As": {"number": 1.972, "distance_angstrom": 2.429}, "Se": {"number": 0.001, "distance_angstrom": 2.308}, "Te": {"number": 0.03, "distance_angstrom": 2.617}}, "Te": {"As": {"number": 1.735, "distance_angstrom": 2.669}, "Se": {"number": 0.085, "distance_angstrom": 2.617}, "Te": {"number": 0.251, "distance_angstrom": 2.811}}}, "small_cells": {"asked": 6, "relaxed": 6, "with_hse06": 6, "whose_relaxation_ended_early": 0, "with_crystalline_order": 0}, "run_times": ["a learned potential's quench at 0.5 K/ps in LAMMPS, 4 melts to a run, 4 runs (400 atoms): 4,706 to 7,000 s each on 4 vCPUs (AMD EPYC, Intel Xeon).", "a learned potential's quench of 6 small cells in LAMMPS (82 atoms): 233 s on 4 vCPUs (AMD EPYC).", "r²SCAN-D3 relaxation, 6 runs (80 to 82 atoms): 232 to 353 s each on 16 vCPUs (AMD EPYC, Intel Xeon).", "r²SCAN-D3 single point, 6 runs (80 to 82 atoms): 9 to 39 s each on 16 vCPUs (AMD EPYC, Intel Xeon).", "HSE06 single point, 6 runs (80 to 82 atoms): 39 to 99 s each on 16 vCPUs (AMD EPYC, Intel Xeon)."]}